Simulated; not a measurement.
{"formula": "Sr2NiUO6", "space_group": "P2_1/c", "property": "dielectric response", "method": {"name": "r²SCAN+U (U = 2.4 eV on Ni and 1 eV on uranium) finite displacements for the vibrations and the Born charges, by forces and Berry phases, and HSE06 perturbation theory for the electronic permittivity, at 0 K, in its magnetic order", "program": "dft", "known_error": "In our tests of this method on magnetic insulators in which HSE06 gave a value, most of them with a U, the electronic permittivity was typically 5% from the measured one (12 crystals, whose mean errors reached 10%), and the static one typically 7% (15, many measured at room temperature, whose mean errors reached 21%)."}, "notes": ["Perturbation theory here doesn't take r²SCAN with spin, so the electronic permittivity is HSE06's, on the same structure.", "The indices and the reflectance, at normal incidence, hold well below the gap and above the vibrations, and the polarisability is by Clausius and Mossotti's relation. A single permittivity is a mean over directions, and the single index and the reflectance follow from the mean electronic permittivity. The principal indices are listed lowest first, and the birefringence is their spread.", "Tensors have x along a and y in the plane of a and b, and a Born tensor is that of the atom at its site's listed position, with a row for each direction of the field. An element's sites are numbered in the structure's order.", "The listed frequencies are harmonic, at Γ and transverse, with each degenerate set given once. Stability away from Γ wasn't calculated.", "The values leave out spin–orbit coupling.", "The remaining notes are on the crystal's structure and ground state.", "In our tests on oxides of divalent Mn or Ni, the gap in r²SCAN with a U was mostly too narrow, by up to 1.8 eV.", "With spin–orbit coupling a gap in r²SCAN+U is usually too narrow, so it needn't be nearer the real one than the gap without.", "r²SCAN+U can choose the wrong magnetic order, or give one to a crystal that really has none."], "values": {"static_permittivity": 13.6, "electronic_permittivity": 4.16, "ionic_permittivity": 9.45, "refractive_index": 2.04, "principal_refractive_indices": [2.035, 2.037, 2.05], "birefringence": 0.015, "reflectance_below_the_gap": 0.117, "electronic_polarisability_Å3_per_formula_unit": 16.7, "static_permittivity_tensor": [[13.0, 0, 0.2], [0, 13.9, 0], [0.2, 0, 13.9]], "electronic_permittivity_tensor": [[4.19, 0, 0.02], [0, 4.15, 0], [0.02, 0, 4.15]], "born_charges_e": [{"site": "Sr", "mean": 2.52, "tensor": [[2.58, 0.12, 0.11], [0.15, 2.5, 0.02], [-0.08, 0.09, 2.49]]}, {"site": "Ni", "mean": 2.59, "tensor": [[2.58, 0.2, -0.3], [-0.19, 2.6, 0.03], [0.3, 0.08, 2.58]]}, {"site": "U", "mean": 5.43, "tensor": [[5.49, 0.16, 0.28], [-0.05, 5.34, -0.1], [-0.13, -0.09, 5.46]]}, {"site": "O1", "mean": -2.18, "tensor": [[-2.78, 1.03, -0.2], [1.08, -2.29, 0.17], [-0.2, 0.11, -1.46]]}, {"site": "O2", "mean": -2.18, "tensor": [[-2.29, -1.09, -0.23], [-1.07, -2.81, -0.31], [-0.2, -0.23, -1.45]]}, {"site": "O3", "mean": -2.17, "tensor": [[-1.54, 0.03, 0.33], [0.08, -1.38, 0.12], [0.4, 0.13, -3.6]]}], "infrared_active_frequencies_cm-1": [76, 84, 106, 130, 131, 136, 137, 150, 150, 193, 203, 221, 221, 223, 225, 246, 253, 264, 272, 292, 292, 310, 322, 328, 338, 339, 371, 546, 547, 552, 556, 557, 578], "permittivity_that_each_adds": [0.09, 0.15, 0.0, 0.41, 0.98, 1.25, 0.1, 0.71, 0.26, 0.01, 0.03, 0.16, 0.29, 0.02, 0.22, 0.0, 0.0, 0.2, 0.36, 0.06, 0.89, 0.04, 0.49, 0.57, 0.3, 0.03, 0.04, 0.61, 0.07, 0.58, 0.52, 0.0, 0.0], "other_optical_frequencies_cm-1": [92, 109, 112, 127, 131, 134, 143, 156, 168, 220, 248, 265, 282, 310, 363, 370, 375, 397, 417, 422, 433, 631, 719, 739], "highest_polar_longitudinal_frequency_cm-1": 692}, "structure": {"cell": {"a": 5.776, "b": 5.791, "c": 9.968, "beta": 125.13}, "sites": [["Sr", "4e", 0.2412, 0.0319, 0.7482], ["Ni", "2a", 0, 0, 0], ["U", "2d", 0.5, 0, 0.5], ["O", "4e", 0.1795, 0.2144, 0.4638], ["O", "4e", 0.2472, 0.7165, 0.4616], ["O", "4e", 0.322, 0.0157, 0.2504]], "relaxed_in": "r²SCAN+U (U = 2.4 eV on Ni and 1 eV on uranium)", "starting_structure": "a calculated one from the Materials Project"}, "ground_state": {"method": "r²SCAN+U", "program": "dft", "energy_above_hull_meV_per_atom": 23, "magnetic_order": "antiferromagnetic"}, "notes_on_the_results": {"notes": ["Of the 9.45 that the ions add to the mean permittivity, 1.25 comes from the vibration at 136 cm⁻¹ (kinetic energy 64% Sr and 22% U), 0.98 from that at 131 cm⁻¹ (53% Sr, 24% U, 11% Ni and 11% O) and 0.89 from that at 292 cm⁻¹ (77% O, 13% U and 10% Ni). The lowest vibration that adds 0.1 or more is at 84 cm⁻¹ (51% U and 39% Sr), and adds 0.15. The polar vibrations' mean frequency, weighted by what each adds and taken over inverse squares, is 185 cm⁻¹. That leaves out those under 84 cm⁻¹, which together add only 0.09.", "The lowest optical vibration's kinetic energy is 46% U, 41% Sr and 11% O, and the highest one's 100% O.", "The structure's symmetry forbids piezoelectricity.", "For comparison, the crystal was relaxed again and calculated wholly in PBEsol, with a U of 6.2 eV on Ni. Its volume there is 1.3% smaller. Its gap on the k-mesh is then 1.71 eV. That gives a mean electronic permittivity of 4.76 and a static one of 14.4, with the lowest vibration at 74 cm⁻¹. That relaxation, and any run in PBEsol with phonons or Berry phases, count in this record's times, but not in its values."]}, "run_times": {"this_property": ["r²SCAN+U finite-difference Γ-point phonons with their ground state (20 atoms, 60 k-points, spin-polarised): 37 min on 16 vCPUs (AMD EPYC).", "r²SCAN+U single point with Berry-phase polarisation, 31 runs (20 atoms, 100 k-points, spin-polarised): 99 s to 3.5 min each on 16 vCPUs (AMD EPYC), summing to 76 min.", "HSE06 single point (20 atoms, 18 k-points, spin-polarised): 4.1 min on 16 vCPUs (AMD EPYC).", "HSE06 DFPT permittivity and Born charges with their ground state (20 atoms, 18 k-points, spin-polarised): 9.6 min on 32 vCPUs (Intel Xeon).", "PBEsol+U single point (20 atoms, 36 k-points, spin-polarised): 45 s on 4 vCPUs (AMD EPYC).", "PBEsol+U single point (20 atoms, 150 k-points, spin-polarised): 44 s on 16 vCPUs (AMD EPYC).", "PBEsol+U relaxation (20 atoms, 36 k-points, spin-polarised, 6 steps): 70 s on 16 vCPUs (AMD EPYC).", "PBEsol+U single point with band energies, 3 runs (20 atoms, 150 k-points, spin-polarised): from 44 s (bands at 45 k-points) to 57 s (bands at 148 k-points) on 16 vCPUs (AMD EPYC), summing to 2.5 min.", "PBEsol+U DFPT Γ-point phonons, permittivity and Born charges with their ground state (20 atoms, 60 k-points, 432-point k-mesh for the field's response in a reduced basis, spin-polarised): 21 min on 32 vCPUs (AMD EPYC).", "Together these used 49 vCPU-hours."]}}